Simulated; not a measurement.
{"formula": "Pd4Au3Sb", "space_group": "I4/mmm", "property": "orbital make-up of the electronic states", "method": {"name": "r²SCAN, with Löwdin's projections of the states", "program": "our DFT code", "known_error": "In our tests on 61 crystals, our DFT code and VASP agreed within 0.05 eV on a centre and 1 point on a share nine times in ten, but another choice of orbitals often changes a share by 10 to 60% of itself, and typically moves a centre by 0.1 eV, or by 0.3 for an early metal's d and 0.7 for a metal's p."}, "notes": ["Our DFT code projects the states on free atoms' orbitals, made orthogonal by Löwdin's method, and our own script averages over energy, so counts and shares are approximate.", "A shell's centre is the mean energy of the middle 80% of its filled states, over all its element's atoms, and its marks are the means around their 10% and 90% points. Its count includes its share of the bonds, so a formally empty shell has one too.", "Energies are from the Fermi level, and states are counted down to −12 eV, or −17 for Sb 5s and Sb 5p. A shell may have gaps between its marks, so its centre is a mean and needn't be a level. Weight in a distant band can pull a mark far out, and the centre too.", "Densities of states are of both spins, and are converged to about 5%, except beside narrow peaks and in dips. Those at the Fermi level are averaged over about 0.1 eV, so beside a steep edge they take in its tail.", "The rest of the states lies in shells that aren't named, such as most elements' outer s, or in no orbital, as between the atoms. Most metals' empty p shells aren't projected on, so their neighbours' counts and shares take in part of that weight.", "These states are calculated without spin–orbit coupling, which would split Au 5d and Sb 5p."], "caution": "The crystal's structure or ground state is in some doubt; see the notes after the results.", "structure": {"cell": {"a": 4.752, "c": 11.788}, "sites": [["Pd", "8g", 0, 0.5, 0.1218], ["Au", "2a", 0, 0, 0], ["Au", "4e", 0, 0, 0.2465], ["Sb", "2b", 0, 0, 0.5]], "relaxed_in": "r²SCAN", "starting_structure": "a calculated one from the Alexandria database"}, "values": {"filled_shells": {"Pd 4d": {"electrons_per_atom": 9.4, "centre_eV": -2.8, "lower_mark_eV": -5.3, "upper_mark_eV": -1.3}, "Au 5d": {"electrons_per_atom": 9.7, "centre_eV": -4.23, "lower_mark_eV": -5.8, "upper_mark_eV": -1.9}, "Sb 5s": {"electrons_per_atom": 1.6, "centre_eV": -10.26, "lower_mark_eV": -11.4, "upper_mark_eV": -2.8}, "Sb 5p": {"electrons_per_atom": 3.2, "centre_eV": -4.66, "lower_mark_eV": -6.9, "upper_mark_eV": -0.9}}, "states_at_the_fermi_level_per_eV_per_atom": 0.33, "mean_states_per_eV_per_atom_in_ranges_from_the_fermi_level": {"−1.5 to 0 eV": 0.7, "−0.3 to 0 eV": 0.33, "0 to 0.3 eV": 0.39, "0 to 1.5 eV": 0.34}, "shares_at_the_fermi_level_percent": {"Pd 4d": 42, "Sb 5p": 18, "Au 5d": 12, "Sb 5s": 4, "the rest": 25}, "states_at_the_fermi_level_per_eV_per_atom_of_its_element": {"Pd 4d": 0.28, "Au 5d": 0.1, "Sb 5s": 0.1, "Sb 5p": 0.48}}, "ground_state": {"method": "r²SCAN", "program": "our DFT code", "energy_above_hull_meV_per_atom": 40, "magnetic_order": "none"}, "notes_on_the_results": {"notes": ["Within 1.5 eV of the Fermi level the density of states, per eV and atom and averaged over about 0.1 eV, is highest (1.47) at −1.35 eV. Within 1.5 eV of the Fermi level it is lowest (0.22) at the upper end of that range.", "The remaining notes are on the crystal's structure and ground state.", "The crystal's relaxation moved far from the starting structure."]}, "run_times": {"this_property": ["Our DFT code, r²SCAN single point with density of states (8 atoms, 8×8×8 k-mesh, 15×15×15 k-mesh for the density of states): 33 s on 16 vCPUs (Intel Xeon)."]}}